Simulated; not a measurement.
{"material": "monolayer h-BN on Pd(110)", "family": "monolayer boron nitride on conductors", "design": {"channel": "h-BN", "contact": "Pd", "face": "(110)"}, "system": "monolayer h-BN on Pd(110)", "channel": "h-BN", "contact": "Pd", "contact_structure": "fcc", "contact_face": "(110)", "method": "One unstrained sheet on a slab of the contact, relaxed in r²SCAN+rVV10 by our DFT code, with 0.1 eV of Gaussian smearing, from a structure that the learned potential PET-MAD had chosen and relaxed. The free sheet's HSE06 band edges, with spin–orbit shifts from r²SCAN in VASP, are placed by the electrostatic potential at the sheet's innermost atoms. The values are the cells' weighted mean.", "check_against_measurements": {"summary": "Against published spectra on nine clean conductors (graphite, and faces of Cu, Ni, Pt, Ir, Rh and Ru, such as those of Fernandez et al.), the hole barriers were all too low, by 0.49 eV on average. The change from one contact to another was 0.40 eV off (root mean square), against 0.93 for predicting no change, or 0.39 against 0.52 without Ni. Rh counts at the upper of its two bands, and Ru at an upper band that was read by eye from a figure of Brugger et al. (2008). With the value that they state, the change is 1.14 eV off, against 1.44. A tenth measured contact gave no result. The other properties, the metallic compounds and the layered conductors but graphite weren't compared. These figures are from single relaxations, with no second start close to the contact.", "properties": {"hole barrier": {"bar": "missed, with an error in a change of 1.14 eV if Ru counts at its source's own value, against a bar of 0.40 and 1.44 for predicting no change, though the least resolved change rests on the 0.40 eV that its upper band gives", "least_change_taken_as_resolved": "0.4 eV"}}}, "known_limit": "A grown sheet's large moiré, with its tightly and loosely bound regions, isn't represented. Free h-BN's calculated conduction edge lies at Γ and near the vacuum level, so it is probably a diffuse state outside the sheet, which a contact would move. It was shifted rigidly all the same. The barrier to the sheet's own band at K is about 0.5 eV higher.", "limits": "This is an ideal, clean and static contact to an undoped sheet, unlike a metal that is evaporated straight onto one. The free sheet's edges are moved rigidly, which leaves out the contact's screening of the gap and the mixing of their states. Barriers read from transistors can be far lower. Only pure Fe, Co and Ni have spin, and no charge density wave is looked for, though a contact's free top layer can relax into one. The sheet can shift one thin slab's work function by up to about 0.3 eV.", "definitions": "The electron barrier is the sheet's conduction edge less the Fermi level, and the hole barrier the Fermi level less its valence edge. The spacing is between the two facing planes of atoms. The work of separation parts the two without letting either relax.", "free_sheet": {"structure": "honeycomb", "lattice_A": [2.499, 2.499], "ionisation_energy_eV": 6.576, "electron_affinity_eV": 0.955}, "values": {"electron_barrier_eV": 2.639, "hole_barrier_eV": 2.981, "work_function_of_slab_underside_eV": 4.844, "vacuum_level_change_on_adding_sheet_eV": -0.998, "rigid_work_of_separation_J_per_m2": 0.737, "spacing_between_outer_planes_A": 2.484}, "cells": [{"contact_thickness": "6 planes", "contact_strains": [0.0336, -0.0212], "area_A2": 86.56, "weight": 0.5, "values": {"electron_barrier_eV": 2.588, "hole_barrier_eV": 3.033, "work_function_of_slab_underside_eV": 4.71, "vacuum_level_change_on_adding_sheet_eV": -0.913, "rigid_work_of_separation_J_per_m2": 0.779, "spacing_between_outer_planes_A": 2.455}, "largest_force_eV_per_A": 0.024, "structure_from_learned_potential": {"cell_A": [[-1.25, 6.494, 0.0], [-12.497, -4.329, 0.0], [0.0, 0.0, 23.383]], "symbols": ["B", "N", "B", "N", "B", "N", "B", "N", "B", "N", "B", "N", "B", "N", "B", "N", "B", "N", "B", "N", "B", "N", "B", "N", "B", "N", "B", "N", "B", "N", "B", "N", "Pd", "Pd", "Pd", "Pd", "Pd", "Pd", "Pd", "Pd", "Pd", "Pd", "Pd", "Pd", "Pd", "Pd", "Pd", "Pd", "Pd", "Pd", "Pd", "Pd", "Pd", "Pd", "Pd", "Pd", "Pd", "Pd", "Pd", "Pd", "Pd", "Pd", "Pd", "Pd", "Pd", "Pd", "Pd", "Pd", "Pd", "Pd", "Pd", "Pd", "Pd", "Pd", "Pd", "Pd", "Pd", "Pd", "Pd", "Pd"], "positions_A": [[-15.29, 0.664, 16.13], [-15.301, 2.1, 16.201], [-16.545, 2.814, 16.114], [-16.54, 4.26, 16.084], [-12.806, 0.664, 16.094], [-12.797, 2.112, 16.129], [-14.053, 2.833, 16.128], [-14.042, 4.276, 16.185], [-15.288, 4.996, 16.112], [-15.299, 6.437, 16.17], [-10.286, 0.673, 16.198], [-10.298, 2.111, 16.25], [-11.539, 2.826, 16.149], [-11.541, 4.274, 16.123], [-12.8, 4.987, 16.112], [-12.794, 6.44, 16.103], [-9.044, 2.835, 16.284], [-9.043, 4.279, 16.331], [-10.286, 5.006, 16.208], [-10.297, 6.446, 16.294], [-6.548, 2.83, 16.323], [-6.551, 4.269, 16.333], [-7.797, 4.994, 16.35], [-7.8, 6.437, 16.366], [-9.049, 7.162, 16.334], [-9.045, 8.605, 16.383], [-4.06, 2.816, 16.076], [-4.051, 4.267, 16.067], [-5.319, 4.988, 16.129], [-5.309, 6.434, 16.136], [-6.559, 7.16, 16.228], [-6.552, 8.599, 16.249], [0.056, 0.01, 13.77], [-2.1, 1.923, 13.776], [-4.805, -0.776, 13.78], [-4.091, 3.826, 13.763], [-6.868, 1.076, 13.785], [-9.711, -1.683, 13.783], [-8.916, 2.95, 13.783], [-11.685, 0.23, 13.77], [-11.315, 2.548, 12.441], [-12.132, -2.038, 12.444], [-2.396, -0.387, 12.45], [-1.638, 4.203, 12.454], [-4.47, 1.504, 12.446], [-7.262, -1.224, 12.486], [-6.507, 3.391, 12.476], [-9.275, 0.655, 12.472], [-8.904, 2.976, 11.092], [-9.685, -1.623, 11.092], [-1.25, 6.494, 11.092], [-11.716, 0.271, 11.092], [-2.031, 1.894, 11.092], [-4.843, -0.812, 11.092], [-4.062, 3.788, 11.092], [-6.873, 1.082, 11.092], [-6.483, 3.382, 9.689], [-7.264, -1.218, 9.689], [-11.326, 2.57, 9.689], [-9.295, 0.676, 9.689], [-12.107, -2.029, 9.689], [-2.421, -0.406, 9.689], [-1.64, 4.194, 9.689], [-4.452, 1.488, 9.689], [-4.062, 3.788, 8.28], [-4.843, -0.812, 8.28], [-8.904, 2.976, 8.28], [-6.873, 1.082, 8.28], [-9.685, -1.623, 8.28], [-1.25, 6.494, 8.28], [-11.716, 0.271, 8.28], [-2.031, 1.894, 8.28], [-1.64, 4.194, 7.0], [-2.421, -0.406, 7.0], [-6.483, 3.382, 7.0], [-4.452, 1.488, 7.0], [-7.264, -1.218, 7.0], [-11.326, 2.57, 7.0], [-9.295, 0.676, 7.0], [-12.107, -2.029, 7.0]]}, "structure_after_dft": {"cell_A": [[-1.25, 6.494, 0.0], [-12.497, -4.329, 0.0], [0.0, 0.0, 23.383]], "symbols": ["B", "N", "B", "N", "B", "N", "B", "N", "B", "N", "B", "N", "B", "N", "B", "N", "B", "N", "B", "N", "B", "N", "B", "N", "B", "N", "B", "N", "B", "N", "B", "N", "Pd", "Pd", "Pd", "Pd", "Pd", "Pd", "Pd", "Pd", "Pd", "Pd", "Pd", "Pd", "Pd", "Pd", "Pd", "Pd", "Pd", "Pd", "Pd", "Pd", "Pd", "Pd", "Pd", "Pd", "Pd", "Pd", "Pd", "Pd", "Pd", "Pd", "Pd", "Pd", "Pd", "Pd", "Pd", "Pd", "Pd", "Pd", "Pd", "Pd", "Pd", "Pd", "Pd", "Pd", "Pd", "Pd", "Pd", "Pd"], "positions_A": [[-15.293, 0.659, 16.144], [-15.304, 2.094, 16.215], [-16.547, 2.81, 16.11], [-16.54, 4.256, 16.082], [-12.811, 0.662, 16.1], [-12.802, 2.111, 16.132], [-14.057, 2.831, 16.148], [-14.043, 4.273, 16.212], [-15.29, 4.994, 16.135], [-15.302, 6.431, 16.202], [-10.289, 0.67, 16.193], [-10.303, 2.108, 16.255], [-11.543, 2.825, 16.14], [-11.544, 4.273, 16.118], [-12.802, 4.986, 16.108], [-12.798, 6.44, 16.091], [-9.047, 2.829, 16.279], [-9.046, 4.273, 16.335], [-10.287, 5.002, 16.206], [-10.302, 6.44, 16.313], [-6.548, 2.826, 16.323], [-6.552, 4.264, 16.334], [-7.799, 4.988, 16.341], [-7.803, 6.432, 16.357], [-9.053, 7.155, 16.337], [-9.047, 8.599, 16.376], [-4.061, 2.81, 16.07], [-4.052, 4.262, 16.074], [-5.318, 4.982, 16.126], [-5.31, 6.43, 16.138], [-6.559, 7.157, 16.229], [-6.551, 8.595, 16.262], [0.064, 0.006, 13.741], [-2.098, 1.914, 13.74], [-4.804, -0.77, 13.745], [-4.076, 3.829, 13.753], [-6.879, 1.073, 13.746], [-9.697, -1.683, 13.748], [-8.896, 2.965, 13.761], [-11.682, 0.216, 13.745], [-11.302, 2.541, 12.428], [-12.129, -2.045, 12.423], [-2.396, -0.388, 12.426], [-1.636, 4.201, 12.431], [-4.474, 1.511, 12.429], [-7.26, -1.226, 12.458], [-6.496, 3.392, 12.46], [-9.273, 0.661, 12.454], [-8.904, 2.976, 11.063], [-9.685, -1.623, 11.063], [-1.25, 6.494, 11.063], [-11.716, 0.271, 11.063], [-2.031, 1.894, 11.063], [-4.843, -0.812, 11.063], [-4.062, 3.788, 11.063], [-6.873, 1.082, 11.063], [-6.483, 3.382, 9.698], [-7.264, -1.218, 9.698], [-11.326, 2.57, 9.698], [-9.295, 0.676, 9.698], [-12.107, -2.029, 9.698], [-2.421, -0.406, 9.698], [-1.64, 4.194, 9.698], [-4.452, 1.488, 9.698], [-4.062, 3.788, 8.284], [-4.843, -0.812, 8.284], [-8.904, 2.976, 8.284], [-6.873, 1.082, 8.284], [-9.685, -1.623, 8.284], [-1.25, 6.494, 8.284], [-11.716, 0.271, 8.284], [-2.031, 1.894, 8.284], [-1.64, 4.194, 7.036], [-2.421, -0.406, 7.036], [-6.483, 3.382, 7.036], [-4.452, 1.488, 7.036], [-7.264, -1.218, 7.036], [-11.326, 2.57, 7.036], [-9.295, 0.676, 7.036], [-12.107, -2.029, 7.036]]}}, {"contact_thickness": "7 planes", "contact_strains": [0.0336, -0.0212], "area_A2": 86.56, "weight": 0.5, "values": {"electron_barrier_eV": 2.691, "hole_barrier_eV": 2.93, "work_function_of_slab_underside_eV": 4.978, "vacuum_level_change_on_adding_sheet_eV": -1.083, "rigid_work_of_separation_J_per_m2": 0.696, "spacing_between_outer_planes_A": 2.513}, "largest_force_eV_per_A": 0.012, "structure_from_learned_potential": {"cell_A": [[-1.25, 6.494, 0.0], [-12.497, -4.329, 0.0], [0.0, 0.0, 24.764]], "symbols": ["B", "N", "B", "N", "B", "N", "B", "N", "B", "N", "B", "N", "B", "N", "B", "N", "B", "N", "B", "N", "B", "N", "B", "N", "B", "N", "B", "N", "B", "N", "B", "N", "Pd", "Pd", "Pd", "Pd", "Pd", "Pd", "Pd", "Pd", "Pd", "Pd", "Pd", "Pd", "Pd", "Pd", "Pd", "Pd", "Pd", "Pd", "Pd", "Pd", "Pd", "Pd", "Pd", "Pd", "Pd", "Pd", "Pd", "Pd", "Pd", "Pd", "Pd", "Pd", "Pd", "Pd", "Pd", "Pd", "Pd", "Pd", "Pd", "Pd", "Pd", "Pd", "Pd", "Pd", "Pd", "Pd", "Pd", "Pd", "Pd", "Pd", "Pd", "Pd", "Pd", "Pd", "Pd", "Pd"], "positions_A": [[-21.243, -1.371, 17.656], [-21.246, 0.073, 17.715], [-22.487, 0.796, 17.6], [-22.499, 2.235, 17.671], [-18.747, -1.378, 17.728], [-18.752, 0.063, 17.734], [-19.999, 0.787, 17.738], [-19.998, 2.23, 17.764], [-21.248, 2.955, 17.707], [-21.244, 4.398, 17.759], [-16.264, -1.389, 17.484], [-16.256, 0.062, 17.479], [-17.516, 0.786, 17.566], [-17.506, 2.228, 17.6], [-18.753, 2.953, 17.669], [-18.752, 4.391, 17.676], [-14.995, 0.781, 17.531], [-15.001, 2.22, 17.587], [-16.251, 2.935, 17.523], [-16.245, 4.383, 17.476], [-12.509, 0.788, 17.508], [-12.497, 2.232, 17.572], [-13.75, 2.952, 17.536], [-13.748, 4.396, 17.574], [-14.992, 5.116, 17.518], [-15.004, 6.555, 17.578], [-9.99, 0.79, 17.58], [-9.999, 2.23, 17.615], [-11.247, 2.942, 17.544], [-11.245, 4.394, 17.504], [-12.506, 5.11, 17.497], [-12.499, 6.561, 17.503], [-0.004, 0.02, 15.141], [-2.082, 1.927, 15.151], [-4.823, -0.802, 15.154], [-4.061, 3.826, 15.153], [-6.881, 1.064, 15.163], [-9.686, -1.674, 15.156], [-8.914, 2.947, 15.154], [-11.677, 0.252, 15.156], [-11.333, 2.553, 13.834], [-12.121, -2.03, 13.838], [-2.414, -0.387, 13.839], [-1.627, 4.208, 13.84], [-4.474, 1.499, 13.85], [-7.255, -1.228, 13.863], [-6.494, 3.381, 13.867], [-9.282, 0.657, 13.848], [-8.904, 2.976, 12.46], [-9.685, -1.623, 12.46], [-1.25, 6.494, 12.46], [-11.716, 0.271, 12.46], [-2.031, 1.894, 12.46], [-4.843, -0.812, 12.46], [-4.062, 3.788, 12.46], [-6.873, 1.082, 12.46], [-6.483, 3.382, 11.076], [-7.264, -1.218, 11.076], [-11.326, 2.57, 11.076], [-9.295, 0.676, 11.076], [-12.107, -2.029, 11.076], [-2.421, -0.406, 11.076], [-1.64, 4.194, 11.076], [-4.452, 1.488, 11.076], [-4.062, 3.788, 9.702], [-4.843, -0.812, 9.702], [-8.904, 2.976, 9.702], [-6.873, 1.082, 9.702], [-9.685, -1.623, 9.702], [-1.25, 6.494, 9.702], [-11.716, 0.271, 9.702], [-2.031, 1.894, 9.702], [-1.64, 4.194, 8.275], [-2.421, -0.406, 8.275], [-6.483, 3.382, 8.275], [-4.452, 1.488, 8.275], [-7.264, -1.218, 8.275], [-11.326, 2.57, 8.275], [-9.295, 0.676, 8.275], [-12.107, -2.029, 8.275], [-11.716, 0.271, 7.0], [-1.25, 6.494, 7.0], [-4.062, 3.788, 7.0], [-2.031, 1.894, 7.0], [-4.843, -0.812, 7.0], [-8.904, 2.976, 7.0], [-6.873, 1.082, 7.0], [-9.685, -1.623, 7.0]]}, "structure_after_dft": {"cell_A": [[-1.25, 6.494, 0.0], [-12.497, -4.329, 0.0], [0.0, 0.0, 24.764]], "symbols": ["B", "N", "B", "N", "B", "N", "B", "N", "B", "N", "B", "N", "B", "N", "B", "N", "B", "N", "B", "N", "B", "N", "B", "N", "B", "N", "B", "N", "B", "N", "B", "N", "Pd", "Pd", "Pd", "Pd", "Pd", "Pd", "Pd", "Pd", "Pd", "Pd", "Pd", "Pd", "Pd", "Pd", "Pd", "Pd", "Pd", "Pd", "Pd", "Pd", "Pd", "Pd", "Pd", "Pd", "Pd", "Pd", "Pd", "Pd", "Pd", "Pd", "Pd", "Pd", "Pd", "Pd", "Pd", "Pd", "Pd", "Pd", "Pd", "Pd", "Pd", "Pd", "Pd", "Pd", "Pd", "Pd", "Pd", "Pd", "Pd", "Pd", "Pd", "Pd", "Pd", "Pd", "Pd", "Pd"], "positions_A": [[-21.243, -1.38, 17.672], [-21.249, 0.063, 17.737], [-22.488, 0.789, 17.612], [-22.503, 2.227, 17.701], [-18.748, -1.387, 17.743], [-18.752, 0.055, 17.749], [-20.001, 0.778, 17.754], [-20.0, 2.222, 17.782], [-21.251, 2.945, 17.733], [-21.246, 4.388, 17.778], [-16.264, -1.398, 17.505], [-16.256, 0.052, 17.508], [-17.513, 0.777, 17.593], [-17.504, 2.22, 17.632], [-18.752, 2.945, 17.697], [-18.75, 4.383, 17.706], [-14.998, 0.773, 17.557], [-15.0, 2.212, 17.607], [-16.252, 2.927, 17.54], [-16.246, 4.376, 17.49], [-12.512, 0.783, 17.54], [-12.499, 2.227, 17.611], [-13.75, 2.947, 17.577], [-13.748, 4.388, 17.614], [-14.993, 5.109, 17.545], [-15.006, 6.546, 17.613], [-9.993, 0.785, 17.593], [-10.002, 2.224, 17.634], [-11.249, 2.94, 17.564], [-11.247, 4.39, 17.513], [-12.508, 5.105, 17.511], [-12.502, 6.557, 17.509], [-0.004, 0.019, 15.089], [-2.081, 1.926, 15.114], [-4.838, -0.799, 15.092], [-4.055, 3.838, 15.123], [-6.88, 1.071, 15.113], [-9.684, -1.684, 15.113], [-8.906, 2.953, 15.114], [-11.669, 0.246, 15.118], [-11.327, 2.546, 13.798], [-12.122, -2.032, 13.8], [-2.419, -0.382, 13.799], [-1.627, 4.208, 13.804], [-4.472, 1.507, 13.818], [-7.26, -1.228, 13.821], [-6.492, 3.381, 13.825], [-9.274, 0.658, 13.817], [-8.904, 2.976, 12.429], [-9.685, -1.623, 12.429], [-1.25, 6.494, 12.429], [-11.716, 0.271, 12.429], [-2.031, 1.894, 12.429], [-4.843, -0.812, 12.429], [-4.062, 3.788, 12.429], [-6.873, 1.082, 12.429], [-6.483, 3.382, 11.052], [-7.264, -1.218, 11.052], [-11.326, 2.57, 11.052], [-9.295, 0.676, 11.052], [-12.107, -2.029, 11.052], [-2.421, -0.406, 11.052], [-1.64, 4.194, 11.052], [-4.452, 1.488, 11.052], [-4.062, 3.788, 9.697], [-4.843, -0.812, 9.697], [-8.904, 2.976, 9.697], [-6.873, 1.082, 9.697], [-9.685, -1.623, 9.697], [-1.25, 6.494, 9.697], [-11.716, 0.271, 9.697], [-2.031, 1.894, 9.697], [-1.64, 4.194, 8.275], [-2.421, -0.406, 8.275], [-6.483, 3.382, 8.275], [-4.452, 1.488, 8.275], [-7.264, -1.218, 8.275], [-11.326, 2.57, 8.275], [-9.295, 0.676, 8.275], [-12.107, -2.029, 8.275], [-11.716, 0.271, 7.026], [-1.25, 6.494, 7.026], [-4.062, 3.788, 7.026], [-2.031, 1.894, 7.026], [-4.843, -0.812, 7.026], [-8.904, 2.976, 7.026], [-6.873, 1.082, 7.026], [-9.685, -1.623, 7.026]]}}], "run_times": ["starting structure from the learned potential PET-MAD, 2 runs (80 to 88 atoms): 83 to 93 s each on 16 vCPUs (AMD EPYC, Intel Xeon).", "r²SCAN+rVV10 relaxation in our DFT code, 2 runs (80 to 88 atoms): 588 to 749 s each on 16 vCPUs (Intel Xeon).", "r²SCAN+rVV10 single point in our DFT code, 2 runs (80 to 88 atoms): 73 to 124 s each on 60 vCPUs (AMD EPYC).", "r²SCAN+rVV10 single points on the whole and its two parts in our DFT code, 2 runs (80 to 88 atoms): 118 to 143 s each on 16 vCPUs (AMD EPYC)."]}